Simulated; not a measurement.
{"formula": "Ti4C3", "space_group": "R-3m", "property": "Bader charges", "method": {"name": "r²SCAN, with Bader's analysis of the density", "program": "our DFT code", "known_error": "In our tests on over 100 crystals, our DFT code's and VASP's mean charges of an element differed by 0.01 e in the median, and by about 0.3 e at most, in perchlorates, where our DFT code's match a calculation with all the electrons."}, "notes": ["Sites are numbered by element in the order of the structure's list, and are given only where an element's atoms differ by 0.05 e or more.", "A Bader charge is not an oxidation state: in a salt it's usually smaller, and in an alloy it also counts how the atoms share the space.", "Our own script averages the atoms' charges, and gives any maximum of the density on a bond between two like atoms of a non-metal or metalloid to those atoms.", "Electrons between the atoms, as in an electride, count as an atom's unless the density has a maximum there."], "values": {"mean_charges_e": {"Ti": 1.44, "C": -1.92}, "charges_of_unlike_sites_e": {"Ti1": 1.12, "Ti2": 1.76, "C1": -1.88, "C2": -1.95}, "mean_basin_volumes_Å3": {"Ti": 10.5, "C": 13.0}}, "structure": {"cell": {"a": 3.074, "c": 29.578}, "sites": [["Ti", "6c", 0, 0, 0.1223], ["Ti", "6c", 0, 0, 0.2927], ["C", "3a", 0, 0, 0], ["C", "6c", 0, 0, 0.4195]], "relaxed_in": "r²SCAN", "starting_structure": "a calculated one from the Open Quantum Materials Database"}, "ground_state": {"method": "r²SCAN", "program": "our DFT code", "energy_above_hull_meV_per_atom": 57, "magnetic_order": "none"}, "run_times": {"this_property": ["Our DFT code, r²SCAN single point with Bader charges (7 atoms, 1,024 k-points): 10 s on 4 vCPUs (AMD EPYC)."]}}